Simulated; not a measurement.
{"material": "amorphous Ti₆₁Ge₂₂Nb₁₇ oxide", "nominal_atomic_percent": {"Ge": 7.13, "Nb": 5.51, "O": 67.59, "Ti": 19.77}, "how_its_cells_were_made": "The learned potential PET-MAD-S 1.6 cooled 6 melts of about 101 atoms (starting temperature 2900 to 3400 K) at 65 to 74 K/ps, with its pressure corrected to DFT's, to 45% of their starting temperature, and then to 300 K in a few ps. VASP, in r²SCAN+rVV10 without spin, then relaxed each glass's atoms and volume at 0 K. Springs kept the hot anions from pairing. So fast a quench leaves more disorder than a real glass has, and the composition may really crystallise or unmix.", "cell": "Number 6 of 6. One cell's values scatter about the glass's.", "atoms_in_the_cell": {"Ge": 7, "Nb": 6, "O": 69, "Ti": 20}, "structure": {"method": "A learned potential's quench, last relaxed in r²SCAN+rVV10 by our DFT code.", "cubic_cell_side_angstrom": 10.725, "positions_angstrom": {"Ge": [[6.51, 9.94, 2.39], [5.71, 7.18, 7.35], [3.63, 8.65, 4.17], [2.52, 4.76, 7.51], [0.43, 2.61, 6.42], [7.16, 1.32, 9.73], [10.46, 2.59, 1.62]], "Nb": [[5.74, 0.35, 5.47], [6.37, 4.67, 9.55], [9.32, 5.37, 10.59], [1.96, 9.83, 9.59], [4.52, 7.32, 1.43], [9.02, 9.14, 5.57]], "O": [[4.43, 1.9, 5.2], [2.74, 4.33, 1.6], [5.15, 10.53, 1.49], [9.96, 10.25, 6.91], [8.41, 1.12, 0.22], [1.4, 1.62, 5.42], [1.03, 4.22, 6.65], [3.77, 9.2, 9.75], [4.29, 8.22, 7.22], [6.11, 10.69, 9.65], [3.03, 5.9, 6.12], [5.05, 0.1, 7.15], [6.68, 6.85, 5.95], [4.58, 7.27, 4.67], [6.9, 0.44, 3.61], [10.21, 0.88, 1.97], [2.25, 10.64, 0.68], [8.15, 7.96, 4.07], [7.45, 5.55, 3.29], [3.13, 6.69, 0.42], [9.24, 3.79, 1.14], [9.03, 4.94, 6.73], [8.47, 2.8, 3.25], [9.42, 2.51, 5.94], [10.47, 9.18, 1.81], [8.16, 1.39, 8.24], [5.37, 5.82, 8.36], [1.13, 8.11, 10.26], [1.95, 0.11, 3.4], [5.97, 7.67, 0.29], [4.5, 10.17, 4.31], [7.37, 5.03, 0.52], [2.82, 3.81, 4.33], [2.41, 6.39, 8.37], [7.91, 6.36, 9.28], [0.69, 2.47, 0.19], [2.35, 0.79, 8.81], [1.73, 9.09, 7.86], [3.88, 3.63, 7.23], [6.84, 2.01, 5.67], [0.03, 10.61, 9.88], [0.59, 6.94, 6.51], [8.67, 9.39, 9.75], [0.58, 3.39, 2.93], [8.93, 7.08, 0.76], [10.39, 6.25, 2.94], [8.63, 3.97, 9.22], [3.65, 2.26, 10.66], [10.45, 8.73, 4.24], [8.89, 7.87, 6.9], [6.5, 8.36, 8.47], [4.88, 5.98, 2.59], [5.95, 8.33, 2.89], [2.27, 6.23, 3.4], [10.48, 6.01, 9.11], [2.28, 8.64, 5.21], [9.53, 0.24, 4.41], [2.09, 4.07, 9.13], [7.3, 9.95, 5.83], [4.92, 4.71, 10.67], [7.93, 9.43, 1.49], [0.11, 2.0, 8.07], [6.65, 3.79, 7.53], [3.53, 1.87, 2.53], [5.33, 4.7, 4.99], [3.36, 8.69, 2.41], [0.49, 5.44, 0.65], [5.89, 3.3, 2.12], [6.25, 2.75, 9.9]], "Ti": [[9.5, 7.69, 2.69], [8.33, 1.64, 4.51], [1.25, 5.08, 2.42], [7.45, 4.09, 2.21], [9.83, 0.47, 8.38], [8.41, 3.41, 7.49], [0.21, 10.31, 3.26], [2.07, 2.37, 9.77], [3.61, 5.51, 4.42], [9.38, 10.29, 0.55], [6.49, 6.87, 4.12], [2.81, 2.06, 4.25], [7.61, 7.95, 10.2], [9.88, 6.39, 7.37], [1.59, 6.44, 10.07], [5.3, 3.4, 6.16], [3.38, 0.06, 1.99], [5.09, 9.63, 8.6], [4.21, 3.4, 1.19], [2.26, 7.73, 6.8]]}}, "density": {"method": "The volume that VASP's r²SCAN+rVV10 gave after the learned potential's quench.", "known_error": "It was 4% from the measured density (root mean square) in 45 oxide glasses and dense films.", "g_per_cm3": 4.21}, "thermal_conductivity": {"method": "Calculated by the harmonic theory of Allen and Feldman, in r²SCAN+rVV10 without spin, by our plane-wave PAW DFT code. That relaxed the cell's atoms again at its volume, to 0.003 eV/Å, and found its force constants by perturbation theory, at 500 eV and Γ. They were interpolated to 4×4×4 wavevectors, with the long-ranged forces of the Born charges. A mode's diffusivity sums its couplings to the others by the heat flux, and we gave that sum's delta function a Gaussian's standard deviation of 1.2 meV, which is four spacings of the lower half of the modes. The modes have Bose–Einstein statistics, and the structure is frozen at every temperature. Anharmonicity, the long free paths of sound waves, any electrons' heat and a film's interfaces are left out.", "known_error": "It usually reads low, and it failed its check on films. For about 55 bulk oxide glasses at room temperature, it gave a median 0.8 of the measured value, and 0.65 to 1.1 for eight in ten. About a quarter of those were measured as diffusivities, which we multiplied by our own heat capacities. For 19 oxide and nitride films the median was 0.8 too, but that range was 0.5 to 1.6, and it predicted the changes between one laboratory's films no better than assuming none. In–Zn and In–Ga–Zn oxides read 0.45 to 0.75, and no oxide of Hf or Zr could be checked. Other temperatures are nearly unchecked, and the cold values can be much lower still, as Si₃N₄'s was at 100 K.", "cautions": ["Some of these results are doubtful; see the notes after them."], "at_300_k_w_per_m_k": 1.01, "along_x_y_and_z_at_300_k_w_per_m_k": [1.05, 1.04, 0.929], "by_temperature_w_per_m_k": {"100 K": 0.501, "150 K": 0.694, "200 K": 0.832, "250 K": 0.932, "300 K": 1.01, "400 K": 1.1, "500 K": 1.16, "600 K": 1.2}, "notes_on_the_results": {"cautions": ["In this cell, some interpolated modes away from Γ are imaginary, and are left out.", "In this cell, halving or doubling the Gaussian changes the value at 100 K by 11%."]}}, "dielectric_response": {"method": "Perturbation theory in r²SCAN+rVV10 by our DFT code, on a shifted 2×2×2 mesh, with the ions' part from the harmonic modes at Γ. One soft mode can dominate that part in a cell.", "known_error": "These weren't themselves checked against measurements. In 356 oxide cells both constants were a median 2% above those of a method in VASP, whose static constant erred by about 25% against measured oxides. That one was 1.6 to 1.8 times too high for five of nine films with much La or Zr, and only 0.4 to 0.6 of the four highest measured constants, those of Nb₂O₅, SrTa₂O₆, LaLuO₃ and a bismuth borate.", "electronic_dielectric_constant": 4.83, "static_dielectric_constant": 23.3, "mean_born_charges_e": {"Ge": 4.07, "Nb": 6.48, "O": -2.46, "Ti": 5.11}}, "run_times": ["r²SCAN+rVV10 relaxation, perturbation theory with a field and Allen–Feldman sums in our DFT code (102 atoms): 564 s on 16 vCPUs (AMD EPYC)."]}